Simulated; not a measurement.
{"formula": "Mg2SnO4", "space_group": "Imma", "property": "vacancy", "of": {"defect": "Mg vacancy", "site": ["Mg", "4c", 0.25, 0.25, 0.25], "charge": 0}, "method": {"name": "r²SCAN supercell, relaxed in a fixed cell", "program": "dft", "known_error": "In 25 pure metals the vacancy's energy was 0.3 eV from the measured one on average and up to 1.1 eV off, and five vacancies other than O's in compounds with a gap were 0.2 to 1.1 eV too low; no alloy or metallic compound was checked, and of magnetic compounds only two oxides, whose O vacancies were 0.3 and 0.9 eV too high."}, "notes": ["It is in a supercell of 84 atoms that repeats every 10.5 Å.", "In the compound the chemical potential of Mg is at most its element's, and wherever it is lower, the vacancy costs less by as much.", "Only the neutral defect was calculated, though in a crystal with a gap a charged one may cost less.", "An element's sites are numbered in the order in which the structure lists them.", "The values leave out spin–orbit coupling.", "The remaining notes are on the crystal's structure and ground state.", "The gap in r²SCAN is typically 20 to 30% too narrow, by our tests."], "caution": "Some of these results are doubtful; see the notes after them.", "values": {"formation_energy_with_its_atom_put_in_its_element_eV": 9.5, "the_same_with_no_atom_moved_eV": 10.27, "element_as": "hcp Mg (space group P6_3/mmc)", "change_of_net_moment_muB": 2.0}, "structure": {"cell": {"a": 6.046, "b": 6.216, "c": 8.596}, "sites": [["Mg", "4c", 0.25, 0.25, 0.25], ["Mg", "4e", 0, 0.25, 0.6371], ["Sn", "4a", 0, 0, 0], ["O", "8h", 0, 0.0181, 0.2357], ["O", "8i", 0.2334, 0.25, 0.0037]], "relaxed_in": "r²SCAN", "starting_structure": "a calculated one from the Materials Project"}, "ground_state": {"method": "r²SCAN", "program": "dft", "energy_above_hull_meV_per_atom": 10, "magnetic_order": "none"}, "notes_on_the_results": {"notes": ["Of the sites that DFT relaxed, the cheapest is Mg1.", "Relaxing moves the nearest atoms: 6 O by 0.15 Å outwards on average.", "The crystal's gap in r²SCAN is 3.46 eV, and the vacancy leaves 2.0 empty states in it, about 0.6 eV above the valence band. Its filled levels lie up to about 0.3 eV above the valence band.", "Many real oxides, nitrides and halides trap a hole on one or two anions beside a cation's vacancy, and a functional without exact exchange tends to spread it. So such a vacancy's empty levels may lie much deeper in the gap, and nothing here shows that it is a shallow acceptor.", "A learned potential (PET-OMat) gave DFT its first guesses, and found no other low minimum by pushing the atoms around this vacancy. Seven further starting structures for DFT had a new bond between two of the vacancy's anions. Those gave no clearly lower form. Also relaxed: Mg1 from a starting structure with bonded anions, 0.18 eV higher (its largest move is O's 0.82 Å, its shortest new contact is O–O at 1.50 Å and its highest filled level lies about 0.7 eV above the valence band); Mg2 from its first guess, 0.29 eV higher (its largest move is O's 0.24 Å); Mg1 from a starting structure with bonded anions, 1.34 eV higher (its largest move is O's 0.87 Å, its shortest new contact is O–O at 1.51 Å and its highest filled level lies about 0.6 eV above the valence band); Mg2 from a starting structure with bonded anions, 1.37 eV higher; Mg1 from a starting structure with bonded anions, 1.45 eV higher; Mg2 from a starting structure with bonded anions, 2.17 eV higher; Mg2 from a starting structure with bonded anions, 3.00 eV higher.", "The remaining notes are on the crystal's structure and ground state.", "The crystal lies 10 meV per atom above another structure of this formula, one from Alexandria in space group P4_122."]}, "run_times": {"this_property": ["The learned potential PET-OMat, relaxations of a supercell with a vacancy (83 atoms, 2 defect positions): 84 s on 16 vCPUs (AMD EPYC).", "r²SCAN relaxation in a fixed cell, 13 runs (6 k-points): from 18 s (83 atoms, 5 steps) to 73 s (83 atoms, spin-polarised, 7 steps) on 16 vCPUs (AMD EPYC), summing to 8.1 min.", "r²SCAN single point, 27 runs (83 atoms, spin-polarised): from 21 s (6 k-points) to 54 s (3×3×3 k-mesh) on 16 vCPUs (AMD EPYC), summing to 14 min.", "r²SCAN single point, 2 runs (14 atoms): 6 s (36 k-points) and 14 s (162 k-points) on 4 vCPUs (AMD EPYC).", "Together these used 6.2 vCPU-hours.", "Its runs, timed or not, include those on the perfect crystal, but not any shared ones behind its element's energy."]}}